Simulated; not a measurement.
{"film": "amorphous Si₂N₂O", "gas": "Ne", "method": "Plane-wave PAW DFT in VASP 6.6.1, at Γ, in fixed periodic cells with one neutral molecule or atom of the gas. The learned potential PET-MAD-S 1.6, with D3, proposed the sites and paths, and chose the optimiser's steps. Any structure here was then relaxed on r²SCAN+rVV10's own forces, with a cutoff of 400 eV and VASP's standard PAW datasets for most non-metals. Those settings also gave the vibrations, and leave multiple bonds such as N₂'s about 1% too long. Energies are single points at those structures, with more accurate datasets and a cutoff of 600 eV, in r²SCAN+rVV10, rev-vdW-DF2, PBE0-D3(BJ) and r²SCAN. The last lacks long-range dispersion, and any of them may prefer another site or path than the first's. Spin is assumed to be absent. Energies have no zero-point or thermal term, unless they say so.", "cells": "The film is modelled by 6 periodic cells, with no surface, which were chosen from 32 for a low energy, a wide gap and few dangling bonds. First the learned potential PET-MAD-S 1.6 quenched 1 from the melt at a median of about 60 K/ps, with springs to keep hot anions from pairing; learned NEP potentials quenched 5 from the melt at a median of about 4 K/ps and a chosen density, with springs against gas molecules, and the learned PET-MAD-S 1.6 annealed those. r²SCAN, in an earlier build of our DFT code, then aged each by keeping whichever of over 100 local disturbances lowered it, and r²SCAN+rVV10 relaxed it to zero stress. This case tried 5 of them, with their atoms relaxed again in VASP.", "check_against_measurements": "This case has no verdict of its own. r²SCAN+rVV10's medians, with zero-point energy, were compared with measurements by marks that were set beforehand. Plain, melt-quenched amorphous SiO₂ passes, against silica glass. For He, Ne, H₂, O₂, Ar and N₂ the barriers to diffusion are off by 0.11 eV (14%) on average, and the permeabilities, at 200 to 1,000 °C, by a factor of 5. With Kr too, the permeabilities' activation energies are off by 0.16 eV (19%). Ar's barriers are too high, and O₂'s and N₂'s too low. SiO₂ of ordinary density that was built by bond switching is too open: its permeabilities are about 30 times too high, and their activation energies just miss their mark of 25%. A looser set of four barriers to diffusion, whose real films may differ from these cells, is off by 44%, and misses its mark of 35%. He's in amorphous ZrSiO₄ is within 1%, and water's is too low by under 10% in SiO₂ and by about a quarter in porous SiCOH, but H₂'s in hydrogenated carbon is six times too high. Against membranes that probably have pores or defects, with no mark, the activation energies of He and H₂ in SiC:H are six to eight times too high, and in the most methylated SiCOH, He's is about 20% too high and CO₂'s a third of the measured one. So a deposited film may pass a gas far more easily than these cells do.", "known_errors": "These are of the barrier to permeation in r²SCAN+rVV10, with percentages of the values' mean size. A case's cells scatter by 0.42 eV (37%) on average, as a standard deviation, so a median of five is itself rough. In cells of 22 films, nearly all of light elements, eight k-points or single points in a second code (our DFT code) each moved it by under 0.01 eV (under 1%) on average. Relaxing at the final settings moved it by 0.02 eV (1%), mostly through one cell that fell by a fifth. In the learned potential, eight copies of the cell with one molecule lowered it by 0.04 eV (3%) on average, and by up to 0.12 eV, in the 20 that converged. A harder search from another seed gave the same value, to 0.03 eV, in 24 of 28 cells, a lower one in two, a higher one in one, and no path in one. ", "film_alone": {"atoms_in_a_cell": {"N": 44, "O": 22, "Si": 44}, "density_g_per_cm3": 2.83, "median_gap_at_Γ_eV": {"r²SCAN+rVV10": 3.74, "rev-vdW-DF2": 3.25, "PBE0-D3(BJ)": 5.47, "r²SCAN": 3.81}}, "definitions": "A cell's path is the lowest that was found on which the gas can go on without end, in any one direction, through the periodic film. A window is a narrow place between two voids, and a top is a maximum of the energy along a path. The barrier to permeation is the highest top's energy minus the free gas's, and is negative where the whole path lies below that. The barrier to diffusion is that top's energy minus the cell's lowest site's, for a gas that has come to equilibrium among the sites. The gas has to stay whole, with no new covalent bond, though it may bind to a metal's ion, and H₂O, NH₃, HF and H₂ to any cation. Nothing here includes pinholes, cracks, grain boundaries, pores wider than a cell or transport after a reaction, any of which can carry far more in a real film. The potential searched the windows, dropping any hop in which the gas reacts, and it alone shows that a path joins up. DFT converged those of its tops that could be the highest, and their rivals, and then relaxed to both sides of the highest. A ring is a loop of the film's bonds at that top. The gas is followed in straight lines from the top to the minima on both sides, and may cross the smallest ring well before or after the top, which counts only if that ring is still whole. A larger ring is also named if one was found around the gas at the top. A top's lowest vibration is taken for the one along the path, and is left out. The gas's vibrations are harmonic, with the film held. One whose force constant is negative or under 0.05 eV/Å² is listed as soft, and is raised to that wherever it's used. The film's strain energy is that of its atoms as they stand, with the gas taken away, minus the relaxed film's. Two of the film's atoms count as bonded up to 0.33 Å beyond their covalent radii's sum, but not a metal to a metal, Si or Ge, nor two cations that only share an edge. A bond is listed as broken or made only if their distance also changes by more than 0.5 Å.", "cells_with_a_value": 5, "median_barrier_to_permeation_eV": {"r²SCAN+rVV10": 1.74, "rev-vdW-DF2": 1.92, "PBE0-D3(BJ)": 1.91, "r²SCAN": 1.88}, "methods_with_dispersion_agree_on_that": {"on_the_sign": true, "spread_eV": 0.18, "as_a_percent_of_r²SCAN+rVV10's": 10}, "median_barrier_to_diffusion_eV": {"r²SCAN+rVV10": 1.78, "rev-vdW-DF2": 1.79, "PBE0-D3(BJ)": 1.82, "r²SCAN": 1.79}, "r²SCAN+rVV10's_medians_with_the_gas's_zero-point_energy_eV": {"permeation": 1.79, "diffusion": 1.8}, "rough_permeability": {"about": "By transition-state theory at each cell's highest top alone: (kT/h) × (q_top/q_gas) × exp(−E/kT) × L²/(3V) ÷ RT. E is the barrier to permeation with no zero-point energy, L the path's repeat and V the cell's volume. q_top is the partition function of the gas's vibrations there, less the lowest, and q_gas the free ideal gas's in a unit volume, both from the bottoms of their wells. Every method takes r²SCAN+rVV10's vibrations. For a dilute gas, the flux through a film is this times the difference in pressure, divided by the thickness. It leaves out other paths and tops, tunnelling, the film's own motion and any change in the film on heating. It's therefore uncertain by a power of ten at best, and by many where the barrier is high, the film is cold or the cells differ.", "median_log10_of_mol_per_m_s_Pa": {"25 °C": {"r²SCAN+rVV10": -43.8, "rev-vdW-DF2": -46.8, "PBE0-D3(BJ)": -46.9, "r²SCAN": -46.4}, "200 °C": {"r²SCAN+rVV10": -32.9, "rev-vdW-DF2": -34.6, "PBE0-D3(BJ)": -34.8, "r²SCAN": -34.5}, "400 °C": {"r²SCAN+rVV10": -27.3, "rev-vdW-DF2": -28.5, "PBE0-D3(BJ)": -28.6, "r²SCAN": -28.4}, "900 °C": {"r²SCAN+rVV10": -21.7, "rev-vdW-DF2": -22.2, "PBE0-D3(BJ)": -22.4, "r²SCAN": -22.3}}, "r²SCAN+rVV10's_in_each_cell": {"25 °C": [-52.6, -43.8, -61.1, -43.8, -37.5], "200 °C": [-38.4, -32.9, -43.6, -32.8, -28.8], "400 °C": [-31.2, -27.3, -34.7, -27.1, -24.4], "900 °C": [-23.9, -21.7, -25.7, -21.4, -19.9]}}, "by_cell": {"cell 1": {"search": "The potential tried 72 windows and relaxed 19 hops among 15 sites, in 9,839 force calls. The path repeats after 10.8 Å. DFT was run at 1 of its 5 tops, and at 2 of rival paths.", "highest_top": {"energy_above_the_free_gas_eV": {"r²SCAN+rVV10": 2.24, "rev-vdW-DF2": 2.43, "PBE0-D3(BJ)": 2.33, "r²SCAN": 2.37}, "r²SCAN+rVV10": {"it_is": "a converged saddle", "zero-point_energy_above_the_free_gas's_eV": 0.05, "gas's_wavenumbers_per_cm": [300, 470], "nearest_contacts_Å": "Ne···O 2.19, Ne···N 2.23, Ne···N 2.30, Ne···Si 2.50, Ne···Si 2.55, Ne···Si 2.61", "gas's_Bader_charge": -0.07, "from_its_centre_to_the_untouched_film's_nearest_atom_Å": 1.85, "film's_largest_move_Å": "N 0.37", "film's_strain_energy_eV": 0.67, "film's_bonds_changed": "none", "film's_atoms_within_4_Å_of_that_centre": "O -0.51 -0.45 2.08; N 1.76 0.27 -1.34; N -2.26 -0.40 -0.20; Si -1.72 0.56 -1.73; Si 1.14 1.91 -1.26; Si -1.91 -1.02 1.45; N -0.41 1.66 -1.99; Si 0.87 -1.32 2.11; O 1.21 2.37 0.32; Si 2.70 -0.17 0.07; N 2.29 -0.50 1.73; N 1.06 -2.60 0.90; Si 1.60 -0.73 -2.84; O -1.67 -0.59 -2.91; N -1.67 -2.72 1.43; Si -3.61 0.61 -0.21; O 1.66 -2.32 -2.44; N 3.52 1.32 0.44; N -3.07 1.64 -1.52; Si 2.56 2.52 1.26; N 3.51 -1.61 -0.42; Si -0.25 -3.71 1.21"}}, "barrier_to_diffusion_eV": {"r²SCAN+rVV10": 2.38, "rev-vdW-DF2": 2.48, "PBE0-D3(BJ)": 2.35, "r²SCAN": 2.38}, "the_step_across_that_top_in_r²SCAN+rVV10": {"gas's_move_Å": 4.8, "film's_largest_move_Å": 0.1, "smallest_ring_found_that_the_gas_passes_through": "Si₅N₄O", "top_above_the_minima_on_its_two_sides,_at_the_relaxations'_settings_eV": [2.11, 2.04]}}, "cell 2": {"search": "The potential tried 71 windows and relaxed 7 hops among 21 sites, in 5,400 force calls. The path repeats after 10.7 Å. DFT was run at 1 of its 3 tops, and at 0 of rival paths.", "highest_top": {"energy_above_the_free_gas_eV": {"r²SCAN+rVV10": 1.73, "rev-vdW-DF2": 1.86, "PBE0-D3(BJ)": 1.91, "r²SCAN": 1.88}, "r²SCAN+rVV10": {"it_is": "a converged saddle", "zero-point_energy_above_the_free_gas's_eV": 0.04, "gas's_wavenumbers_per_cm": [290, 420], "nearest_contacts_Å": "Ne···N 2.31, Ne···Si 2.35, Ne···O 2.35, Ne···N 2.46, Ne···N 2.47, Ne···Si 2.47", "gas's_Bader_charge": -0.07, "from_its_centre_to_the_untouched_film's_nearest_atom_Å": 2.07, "film's_largest_move_Å": "O 0.26", "film's_strain_energy_eV": 0.36, "film's_bonds_changed": "none", "film's_atoms_within_4_Å_of_that_centre": "N 1.00 1.94 -0.73; Si -0.23 -2.18 0.85; O -0.12 -1.10 2.08; N -1.31 -2.00 -0.58; N -1.59 1.18 -1.47; Si -2.15 -0.48 -1.12; Si -0.68 2.34 -0.59; N 1.46 -2.00 0.55; Si 1.98 1.58 0.60; N 1.58 0.91 2.07; Si 1.64 -0.96 2.04; O -1.12 2.40 1.01; O 1.89 -0.06 -2.39; O 3.14 0.68 -0.06; O -3.19 -0.43 0.11; Si 2.08 1.51 -2.06; Si 2.46 -2.72 -0.59; N -2.66 -0.49 -2.79; Si -2.00 1.12 -3.17; O -0.45 -3.61 1.61"}}, "barrier_to_diffusion_eV": {"r²SCAN+rVV10": 1.78, "rev-vdW-DF2": 1.79, "PBE0-D3(BJ)": 1.82, "r²SCAN": 1.79}, "the_step_across_that_top_in_r²SCAN+rVV10": {"gas's_move_Å": 5.2, "film's_largest_move_Å": 0.3, "smallest_ring_found_that_the_gas_passes_through": "Si₅N₄O", "top_above_the_minima_on_its_two_sides,_at_the_relaxations'_settings_eV": [0.81, 1.49]}}, "cell 3": {"search": "The potential tried 74 windows and relaxed 30 hops among 18 sites, in 15,736 force calls. The path repeats after 18.8 Å. DFT was run at 3 of its 6 tops, and at 2 of rival paths.", "highest_top": {"energy_above_the_free_gas_eV": {"r²SCAN+rVV10": 2.77, "rev-vdW-DF2": 2.93, "PBE0-D3(BJ)": 2.91, "r²SCAN": 2.92}, "r²SCAN+rVV10": {"it_is": "a converged saddle", "zero-point_energy_above_the_free_gas's_eV": 0.05, "gas's_wavenumbers_per_cm": [300, 510], "nearest_contacts_Å": "Ne···O 2.12, Ne···N 2.20, Ne···N 2.37, Ne···N 2.43, Ne···Si 2.55, Ne···Si 2.57", "gas's_Bader_charge": -0.08, "from_its_centre_to_the_untouched_film's_nearest_atom_Å": 1.61, "film's_largest_move_Å": "O 0.50", "film's_strain_energy_eV": 0.94, "film's_bonds_changed": "none", "film's_atoms_within_4_Å_of_that_centre": "O 0.35 -0.15 -2.08; N 0.26 1.02 1.93; N -0.15 -2.36 -0.17; N -2.14 -0.39 1.09; Si 0.73 2.31 0.79; Si 0.07 -1.75 -1.88; Si 1.28 1.21 -2.05; N -0.62 2.62 -0.20; Si -1.39 0.71 2.28; Si -1.64 -2.08 0.83; Si 1.62 0.00 2.26; N 1.90 1.98 -0.53; N 1.92 -1.61 1.66; Si 1.31 -2.93 0.62; Si -3.51 0.28 0.29; Si -2.20 2.76 0.36; O 2.82 1.09 1.91; N -1.38 -2.11 -2.73; N -2.27 2.20 2.01; N -3.30 1.77 -0.50; N 0.46 2.48 -2.87; Si -0.24 3.47 -1.66; N 2.71 0.67 -2.69; O 1.27 -2.48 -2.72; O 3.93 -0.58 -0.42"}}, "barrier_to_diffusion_eV": {"r²SCAN+rVV10": 2.86, "rev-vdW-DF2": 2.91, "PBE0-D3(BJ)": 2.89, "r²SCAN": 2.88}, "the_step_across_that_top_in_r²SCAN+rVV10": {"gas's_move_Å": 6.3, "film's_largest_move_Å": 0.1, "smallest_ring_found_that_the_gas_passes_through": "Si₅N₄O", "top_above_the_minima_on_its_two_sides,_at_the_relaxations'_settings_eV": [2.41, 2.47]}}, "cell 4": {"search": "The potential tried 74 windows and relaxed 26 hops among 18 sites, in 9,783 force calls. The path repeats after 15.2 Å. DFT was run at 3 of its 8 tops, and at 5 of rival paths.", "highest_top": {"energy_above_the_free_gas_eV": {"r²SCAN+rVV10": 1.74, "rev-vdW-DF2": 1.92, "PBE0-D3(BJ)": 1.86, "r²SCAN": 1.88}, "r²SCAN+rVV10": {"it_is": "a converged saddle", "zero-point_energy_above_the_free_gas's_eV": 0.04, "gas's_wavenumbers_per_cm": [280, 450], "nearest_contacts_Å": "Ne···O 2.14, Ne···N 2.27, Ne···N 2.39, Ne···Si 2.46, Ne···N 2.49, Ne···Si 2.50", "gas's_Bader_charge": -0.06, "from_its_centre_to_the_untouched_film's_nearest_atom_Å": 1.86, "film's_largest_move_Å": "N 0.34", "film's_strain_energy_eV": 0.5, "film's_bonds_changed": "none", "film's_atoms_within_4_Å_of_that_centre": "O 1.54 -1.39 -0.52; N -2.14 -0.03 -0.76; N -1.18 1.53 1.41; Si 0.55 1.82 1.57; N 2.07 0.94 1.03; Si 2.47 -0.06 -0.38; Si -2.45 0.46 0.86; Si -1.61 0.94 -2.09; N 2.41 0.74 -1.92; N -0.19 1.57 -2.90; O 0.98 -0.77 3.10; O 1.35 2.90 -1.06; Si -2.83 -1.56 -1.13; Si 2.10 -2.70 0.26; Si 1.36 2.05 -2.42; O -2.13 2.40 -1.48; N 0.58 -3.48 0.54; O -3.14 -0.65 1.79; O -2.76 -2.43 0.18; N -1.69 -0.22 -3.39; N 0.75 3.52 1.38; N 0.77 1.98 3.27"}}, "barrier_to_diffusion_eV": {"r²SCAN+rVV10": 1.68, "rev-vdW-DF2": 1.69, "PBE0-D3(BJ)": 1.66, "r²SCAN": 1.68}, "the_step_across_that_top_in_r²SCAN+rVV10": {"gas's_move_Å": 2.5, "film's_largest_move_Å": 0.1, "smallest_ring_found_that_the_gas_passes_through": "Si₇N₆O", "top_above_the_minima_on_its_two_sides,_at_the_relaxations'_settings_eV": [1.2, 0.39]}}, "cell 5": {"search": "The potential tried 71 windows and relaxed 8 hops among 17 sites, in 5,882 force calls. The path repeats after 10.6 Å. DFT was run at 2 of its 4 tops, and at 0 of rival paths.", "highest_top": {"energy_above_the_free_gas_eV": {"r²SCAN+rVV10": 1.36, "rev-vdW-DF2": 1.59, "PBE0-D3(BJ)": 1.44, "r²SCAN": 1.49}, "r²SCAN+rVV10": {"it_is": "a converged saddle", "zero-point_energy_above_the_free_gas's_eV": 0.04, "gas's_wavenumbers_per_cm": [200, 430], "nearest_contacts_Å": "Ne···O 2.19, Ne···N 2.29, Ne···Si 2.38, Ne···N 2.39, Ne···N 2.55, Ne···Si 2.58", "gas's_Bader_charge": -0.06, "from_its_centre_to_the_untouched_film's_nearest_atom_Å": 1.92, "film's_largest_move_Å": "O 0.29", "film's_strain_energy_eV": 0.33, "film's_bonds_changed": "none", "film's_atoms_within_4_Å_of_that_centre": "O 1.19 1.68 0.75; N -0.88 -2.10 0.31; Si 0.84 -2.23 -0.12; N -1.06 2.00 -0.78; N 1.28 -1.56 -1.56; Si -2.29 -1.15 -0.25; Si 0.44 2.73 -0.23; Si -2.19 1.78 0.55; O -1.23 1.77 1.90; N -3.05 0.26 0.47; N 1.80 -2.16 1.52; Si 2.76 1.43 0.91; N -2.34 -1.19 -2.01; O 3.25 0.66 -0.38; O 1.40 2.93 -1.53; N 2.90 0.51 2.32; Si -0.15 2.91 2.42; Si 2.41 -1.14 2.77; Si -1.57 2.89 -2.16; Si -1.86 -3.49 0.16"}}, "barrier_to_diffusion_eV": {"r²SCAN+rVV10": 1.56, "rev-vdW-DF2": 1.73, "PBE0-D3(BJ)": 1.55, "r²SCAN": 1.57}, "the_step_across_that_top_in_r²SCAN+rVV10": {"gas's_move_Å": 6.4, "film's_largest_move_Å": 0.1, "smallest_ring_found_that_the_gas_passes_through": "Si₆N₅O", "top_above_the_minima_on_its_two_sides,_at_the_relaxations'_settings_eV": [1.57, 0.9]}}}, "run_times": ["r²SCAN+rVV10 relaxation and vibrations of the free gas, in VASP (1 atoms): 50 s on 16 vCPUs (AMD EPYC).", "single points in r²SCAN+rVV10, then rev-vdW-DF2, then r²SCAN, then PBE0-D3(BJ), in VASP, 16 runs (1 to 111 atoms): 209 to 1,944 s each on 16 vCPUs (AMD EPYC, Intel Xeon).", "r²SCAN+rVV10 relaxation of the film alone, in VASP, 7 runs (110 atoms): 142 to 251 s each on 16 vCPUs (AMD EPYC, Intel Xeon).", "the search for sites and paths with the learned potential PET-MAD-S 1.6, 5 runs (111 atoms): 1,232 to 2,237 s each on 16 vCPUs (AMD EPYC).", "r²SCAN+rVV10 relaxation of the gas at a site, in VASP, 18 runs (111 atoms): 123 to 533 s each on 16 vCPUs (AMD EPYC, Intel Xeon).", "r²SCAN+rVV10 search for the saddle at a top, in VASP, 19 runs (111 atoms): 278 to 570 s each on 16 vCPUs (AMD EPYC, Intel Xeon).", "r²SCAN+rVV10 relaxations from both sides of the highest top, in VASP, 5 runs (111 atoms): 778 to 2,064 s each on 16 vCPUs (AMD EPYC).", "single points in r²SCAN+rVV10, in VASP, 10 runs (110 atoms): 161 to 368 s each on 16 vCPUs (AMD EPYC, Intel Xeon).", "r²SCAN+rVV10 vibrations of the gas in the held film, in VASP, 10 runs (111 atoms): 312 to 556 s each on 16 vCPUs (AMD EPYC, Intel Xeon)."]}